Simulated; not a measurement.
{"formula": "LiHgAsCl6", "space_group": "C2", "property": "spin–orbit splittings at the band edges", "method": {"name": "r²SCAN with spin–orbit coupling", "program": "dft", "known_error": "In our tests on 11 semiconductors with no atom heavier than tellurium, r²SCAN's split-off energies were typically 5% under the measured ones (in Carrier and Wei, arXiv:cond-mat/0403409), while its gaps are usually too narrow, and its spin splittings have had only one test against measurement (Sakano et al., arXiv:1205.3005)."}, "notes": ["The bands, and so the gap, were made self-consistent with spin–orbit coupling, with no atom moved.", "Coordinates of k are in the reciprocal axes of the conventional cell.", "The remaining notes are on the crystal's structure and ground state.", "The gap of a halide in r²SCAN+rVV10 is typically 25 to 35% too narrow, by our tests."], "structure": {"cell": {"a": 6.266, "b": 11.736, "c": 6.042, "beta": 97.41}, "sites": [["Li", "2a", 0, 0, 0], ["Hg", "2b", 0, 0.3061, 0.5], ["As", "2a", 0, 0.6279, 0], ["Cl", "4c", 0.175, 0.8231, 0.2609], ["Cl", "4c", 0.1917, 0.4986, 0.2239], ["Cl", "4c", 0.2075, 0.1343, 0.2416]], "relaxed_in": "r²SCAN+rVV10", "starting_structure": "a calculated one from the Alexandria database"}, "values": {"r²SCAN_gap_without_the_coupling_eV": 2.64, "r²SCAN_gap_with_the_coupling_eV": 2.6, "valence_top_at": "near k = (0.25, 0.01, 0.31)", "conduction_bottom_at": "near k = (0.29, 0.99, −0.31)", "valence_spin_splitting_meV": 40, "conduction_spin_splitting_meV": 39}, "ground_state": {"method": "r²SCAN+rVV10", "program": "dft", "energy_above_hull_meV_per_atom": 57, "magnetic_order": "none"}, "notes_on_the_results": {"notes": ["Without the coupling, neither edge is a threefold level that lies clear of the other bands, so no split-off energy is given.", "Spins at the valence edge: the band's two branches lie 40 meV apart, with their spins roughly along [2 0 −3]. The edge is a valley away from the k-points at which time reversal makes them meet, so it has no linear coefficient. Of such points the band comes nearest to the edge at the zone-boundary point k = (0, 1, 0.5), 75 meV lower, near which its branches part by 2αk, with α of 0.06 eV Å roughly along [1 0 0] and under 0.05 across it.", "Spins at the conduction edge: the band's two branches lie 39 meV apart, with their spins along [1 0 2]. The edge is a valley away from the k-points at which time reversal makes them meet, so it has no linear coefficient. Of such points the band comes nearest to the edge at the zone-boundary point k = (0.5, 0.5, −0.5), 270 meV higher, near which its branches part by 2αk, with α of 0.12 eV Å along [3 −2 −3], 0.05 roughly along [3 1 2], and next to nothing at right angles to both.", "The remaining notes are on the crystal's structure and ground state.", "The crystal's relaxation began in space group P1 with 9 atoms in the primitive cell, and ended within 0.03 Å of the higher symmetry of space group C2."]}, "run_times": {"this_property": ["r²SCAN single point (9 atoms, 48 k-points): 14 s on 4 vCPUs (Intel Xeon).", "r²SCAN single point (9 atoms, 180 k-points): 16 s on 16 vCPUs (Intel Xeon).", "r²SCAN single point with band energies (9 atoms, 48 k-points, bands at 198 k-points): 18 s on 16 vCPUs (Intel Xeon).", "r²SCAN single point with band energies, 2 runs (9 atoms, 48 k-points): 23 s (bands at 15 k-points) and 35 s (bands at 76 k-points) on 4 vCPUs (Intel Xeon).", "r²SCAN+SOC single point with band energies (9 atoms, 48 k-points, with a search for the band edges over many further k-points): 53 s on 16 vCPUs (Intel Xeon).", "Together these used 28 vCPU-minutes."]}}